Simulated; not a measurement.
{"formula": "Rb6NbP4", "space_group": "P6_3mc", "property": "plasma frequency and Fermi velocity", "method": {"name": "r²SCAN+rVV10", "program": "The DFT code and BoltzTraP2 26.3.1", "known_error": "In our tests on 28 metals, its plasma frequencies missed the measured ones by 13% in the median and were mostly too high, most of all in the magnets Fe and FeSn, at 1.7 and 2.6 times the measured."}, "notes": ["BoltzTraP2 interpolated the bands from 432 irreducible k-points. The sums over the Fermi surface are at 300 K, without spin–orbit coupling. The plasma frequency is Drude's, unscreened. All electrons are taken to have one mean free path λ, which isn't calculated. Correlations that make electrons heavier are left out.", "These are the figures of the magnetic order that is given, and can change much with that order.", "The remaining notes are on the crystal's structure and ground state.", "r²SCAN+rVV10 can give a metal moments that are too large, or that the real one lacks, and can choose the wrong order."], "structure": {"cell": {"a": 10.453, "c": 8.319}, "sites": [["Rb", "6c", 0.1447, 0.8553, 0], ["Rb", "6c", 0.4668, 0.5332, 0.3117], ["Nb", "2b", "1/3", "2/3", 0.7058], ["P", "2b", "1/3", "2/3", 0.9926], ["P", "6c", 0.2067, 0.7933, 0.6158]], "relaxed_in": "r²SCAN+rVV10", "starting_structure": "a calculated one from the Alexandria database"}, "values": {"plasma_frequency_eV": 0.44, "rms_fermi_velocity_1e5_m_per_s": 0.47, "resistivity_times_mean_free_path_1e-16_ohm_m2": 137, "lowest_plasma_frequency_eV": 0.42, "highest_plasma_frequency_eV": 0.49, "resistivity_times_mean_free_path_along_best_axis_1e-16_ohm_m2": 116, "resistivity_times_mean_free_path_along_worst_axis_1e-16_ohm_m2": 151, "spin_polarisation_of_current_percent": -99}, "ground_state": {"method": "r²SCAN+rVV10", "program": "dft", "energy_above_hull_meV_per_atom": 34, "magnetic_order": "ferromagnetic", "kind_of_order_is_decided_in_this_method": false}, "notes_on_the_results": {"notes": ["The plasma frequency is 0.42 eV in the ab plane and 0.49 along c, with a root mean square of 0.44.", "The resistivity times λ is 151 × 10⁻¹⁶ Ω m² in the ab plane and 116 along c, with a harmonic mean of 137.", "The mean plasma frequency is 0.03 eV for the majority spin and 0.44 eV for the minority spin, which add in squares. In these sums the two spins have 0.00 and 1.23 states per eV and atom. With one relaxation time, the current's spin polarisation is 99%, in favour of the minority spin.", "The remaining notes are on the crystal's structure and ground state.", "The ground state's Fermi level lies about 0.2 eV below a gap of about 0.9 eV, with 2 holes between them for every 22 atoms."]}, "run_times": {"this_property": ["r²SCAN+rVV10 single point with band energies, 9 runs (22 atoms, 150 k-points, spin-polarised): from 83 s (bands at 20 k-points) to 5.8 min (bands at 432 k-points) on 16 vCPUs (Intel Xeon), summing to 33 min.", "BoltzTraP2, band interpolation and Boltzmann transport, 5 runs (22 atoms, 12 bands): from 2 s (20 irreducible k-points) to 5 s (432 irreducible k-points) on 4 vCPUs, summing to 14 s.", "Together these used 8.7 vCPU-hours."]}}